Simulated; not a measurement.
{"formula": "W2O4(PO4)", "space_group": "P2_12_12_1", "property": "electric field gradients and quadrupole couplings", "method": {"name": "r²SCAN+U (U = 3 eV on W)", "program": "dft", "known_error": "In our tests on 74 crystals, none a known magnet or with a U, 83 quadrupole couplings lay typically 10% from the measured ones, but small ones can be far off, and in four salts with nearly degenerate d orbitals Fe's Mössbauer splittings were mostly 1.6 to 3 times too large."}, "notes": ["The gradients are for atoms at rest. Vzz is the tensor's principal value of largest size. A coupling is the size of eQVzz/h, for the isotope's tabulated quadrupole moment Q (Stone, IAEA, INDC(NDS)-0833, 2021). A site's number counts its element's sites in the structure's order.", "Spin–orbit coupling is left out, which can move the gradients at and beside W. In our tests it moved some heavy elements' by next to nothing, and Bi's in Bi₂Se₃ by over half.", "We haven't compared a gradient at W1 and W2 with measurement, so the known error doesn't cover it.", "The gradients are those of the magnetic state, whose order, uneven filling of the orbitals or slight distortion can give a site a gradient or an asymmetry that the structure's symmetry forbids. Where it makes a site's atoms differ, the largest is given. An NQR line leaves out the hyperfine field of that order, which would split it.", "The remaining notes are on the crystal's structure and ground state.", "The magnetic orders were compared without spin–orbit coupling, which is strong on W, and can change which is lowest.", "r²SCAN+U can choose the wrong magnetic order, or give one to a crystal that really has none.", "A U can give moments to a compound with one d electron that really has none, as it does the metal SrVO₃, and VO₂, whose ions really pair."], "caution": "Some of these results are doubtful; see the notes after them.", "structure": {"cell": {"a": 5.296, "b": 6.606, "c": 17.438}, "sites": [["W", "4a", 0.2423, 0.0884, 0.4556], ["W", "4a", 0.2442, 0.7467, 0.6274], ["P", "4a", 0.2333, 0.4497, 0.312], ["O", "4a", 0.0233, 0.5617, 0.5874], ["O", "4a", 0.0235, 0.0529, 0.1789], ["O", "4a", 0.018, 0.9011, 0.4025], ["O", "4a", 0.0351, 0.7311, 0.0047], ["O", "4a", 0.052, 0.408, 0.8341], ["O", "4a", 0.2332, 0.6093, 0.7281], ["O", "4a", 0.2424, 0.2589, 0.3615], ["O", "4a", 0.2458, 0.9088, 0.5412]], "relaxed_in": "r²SCAN+U (U = 3 eV on W)", "starting_structure": "a measured one from the Crystallography Open Database"}, "values": {"sites": {"W1": {"Vzz_1e21_V_per_m2": 13.7, "asymmetry": 0.36}, "W2": {"Vzz_1e21_V_per_m2": 5.14, "asymmetry": 0.63}, "P": {"Vzz_1e21_V_per_m2": 0.31, "asymmetry": 0.64}, "O1": {"Vzz_1e21_V_per_m2": 3.11, "asymmetry": 0.31, "Vzz_axis": "towards a neighbouring W", "isotope": "17O", "quadrupole_coupling_size_MHz": 1.93, "highest_NQR_line_MHz": 0.567}, "O2": {"Vzz_1e21_V_per_m2": 10.8, "asymmetry": 0.1, "Vzz_axis": "towards a neighbouring P", "isotope": "17O", "quadrupole_coupling_size_MHz": 6.66, "highest_NQR_line_MHz": 1.99}, "O3": {"Vzz_1e21_V_per_m2": 3.18, "asymmetry": 0.32, "Vzz_axis": "towards a neighbouring W", "isotope": "17O", "quadrupole_coupling_size_MHz": 1.97, "highest_NQR_line_MHz": 0.578}, "O4": {"Vzz_1e21_V_per_m2": 2.61, "asymmetry": 0.56, "Vzz_axis": "towards a neighbouring W", "isotope": "17O", "quadrupole_coupling_size_MHz": 1.62, "highest_NQR_line_MHz": 0.46}, "O5": {"Vzz_1e21_V_per_m2": 11.0, "asymmetry": 0.06, "Vzz_axis": "towards a neighbouring P", "isotope": "17O", "quadrupole_coupling_size_MHz": 6.81, "highest_NQR_line_MHz": 2.04}, "O6": {"Vzz_1e21_V_per_m2": 11.1, "asymmetry": 0.05, "Vzz_axis": "towards a neighbouring P", "isotope": "17O", "quadrupole_coupling_size_MHz": 6.84, "highest_NQR_line_MHz": 2.05}, "O7": {"Vzz_1e21_V_per_m2": 10.9, "asymmetry": 0.06, "Vzz_axis": "towards a neighbouring P", "isotope": "17O", "quadrupole_coupling_size_MHz": 6.74, "highest_NQR_line_MHz": 2.02}, "O8": {"Vzz_1e21_V_per_m2": 3.91, "asymmetry": 0.1, "Vzz_axis": "towards a neighbouring W", "isotope": "17O", "quadrupole_coupling_size_MHz": 2.42, "highest_NQR_line_MHz": 0.724}}}, "ground_state": {"method": "r²SCAN+U", "program": "dft", "energy_above_hull_meV_per_atom": 0, "magnetic_order": "ferromagnetic", "kind_of_order_is_decided_in_this_method": false}, "notes_on_the_results": {"notes": ["By Löwdin's projections, O5's p orbital along the axis of Vzz holds 1.54 electrons, and the two across it 1.78 each on average; O6's p orbital along the axis of Vzz holds 1.54 electrons, and the two across it 1.78 each on average; O7's p orbital along the axis of Vzz holds 1.54 electrons, and the two across it 1.78 each on average. These counts move charge from anions to cations, so they compare only between sites with like neighbours, and to about 0.03 electron. In our tests such counts followed large changes of a gradient, but not always those of about 10%.", "At W1, W2 and P, a coarser mesh of k-points may change the gradient by up to a quarter, or by 0.04 × 10²¹ V/m² where it is small.", "The remaining notes are on the crystal's structure and ground state.", "The magnetic order is undecided, since the lowest states are too close to rank with confidence.", "The electrons with a U may settle in several states, and this is the lowest that a search found in this cell.", "The ground state's Fermi level lies about 1.1 eV above a gap of about 1.4 eV, with 4 electrons between them for every 44 atoms.", "The crystal comes out as a metal with its U, which suits insulators: a U favours moments, and an order of charges or orbitals that would open a gap can be missed."]}, "run_times": {"this_property": ["r²SCAN+U single point with electric field gradients, 2 runs (44 atoms, spin-polarised): 2.9 min (100 k-points) and 5.6 min (168 k-points) on 16 vCPUs (AMD EPYC).", "r²SCAN+U single point (44 atoms, 168 k-points, spin-polarised): 3.4 min on 16 vCPUs (AMD EPYC).", "Together these used 3.2 vCPU-hours."]}}